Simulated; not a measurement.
{"formula": "Ba2ZnS3", "space_group": "Pnma", "property": "Seebeck coefficient against doping and temperature", "of": {"carriers": "electrons"}, "method": {"name": "Boltzmann equation at a constant relaxation time, on HSE06's bands with spin–orbit coupling, as our own script fitted them to its levels and r²SCAN's", "program": "The DFT code and BoltzTraP2 26.3.1", "known_error": "In our only tests with gaps over 1 eV in r²SCAN, on three oxides and TiCoSb, whose gaps reach 2.2 eV, it fell short of all 14 measured coefficients, typically by a third. Our checks add no k-points between the lines that a note describes, so a value can occasionally be off by several times what they show, above all where many bands cross near an edge, as in a supercell."}, "notes": ["Each mass is that of one parabolic band with as many electrons and the same conductivity or Seebeck coefficient.", "The values without an axis are for grains of all orientations side by side.", "While one sign of carrier conducts, the coefficient depends on how the relaxation time changes with energy, and not on its length. The second set of values has scattering in proportion to the density of states, which in doped crystals missed measurements by more, nearly always falling short, and sometimes had the wrong sign.", "The highest power factor is sought among the dopings of 10¹⁷ to 10²¹ per cm³ that give the coefficient the carriers' own sign, and leave the Fermi level within 0.5 eV of the gap.", "Doping only moves the Fermi level in the static crystal's bands, which is crude at 10²¹ per cm³. Phonon drag and polarons are left out, and whether the crystal can be so doped or so heated isn't calculated.", "The remaining notes are on the crystal's structure and ground state.", "The gap in r²SCAN+rVV10 is typically 20 to 30% too narrow, by our tests."], "structure": {"cell": {"a": 12.024, "b": 4.188, "c": 12.596}, "sites": [["Ba", "4c", 0.0114, 0.25, 0.1741], ["Ba", "4c", 0.1732, 0.25, 0.5184], ["Zn", "4c", 0.2551, 0.25, 0.804], ["S", "4c", 0.1354, 0.25, 0.9474], ["S", "4c", 0.2759, 0.25, 0.2091], ["S", "4c", 0.44, 0.25, 0.8602]], "relaxed_in": "r²SCAN+rVV10", "starting_structure": "a measured one from the Crystallography Open Database"}, "values": {"net_doping_per_cm3": [1e+18, 1e+19, 1e+20, 1e+21], "seebeck_coefficient_microvolt_per_K": {"300 K": [-437, -244, -88, -26], "600 K": [-529, -333, -152, -49], "900 K": [-584, -386, -198, -70]}, "seebeck_coefficient_with_scattering_by_density_of_states_microvolt_per_K": {"300 K": [-391, -201, -60, -7], "600 K": [-480, -284, -110, -14], "900 K": [-529, -332, -146, -29]}, "seebeck_coefficient_by_axis_microvolt_per_K": {"a": {"300 K": [-435, -242, -86, -7], "600 K": [-525, -328, -147, -14], "900 K": [-573, -376, -185, -22]}, "b": {"300 K": [-437, -244, -89, -33], "600 K": [-532, -335, -155, -61], "900 K": [-590, -393, -207, -85]}, "c": {"300 K": [-435, -242, -88, -4], "600 K": [-525, -328, -146, -10], "900 K": [-571, -373, -181, -19]}}, "conductivity_over_relaxation_time_1e18_per_ohm_m_s": {"300 K": [0.051, 0.51, 5.0, 39], "600 K": [0.05, 0.5, 4.9, 39], "900 K": [0.049, 0.49, 4.8, 39]}, "conductivity_over_relaxation_time_by_axis_1e18_per_ohm_m_s": {"a": {"300 K": [0.031, 0.31, 2.9, 17], "600 K": [0.03, 0.3, 2.9, 16], "900 K": [0.028, 0.28, 2.7, 15]}, "b": {"300 K": [0.095, 0.94, 9.4, 88], "600 K": [0.094, 0.94, 9.3, 89], "900 K": [0.093, 0.93, 9.2, 89]}, "c": {"300 K": [0.028, 0.28, 2.7, 13], "600 K": [0.027, 0.27, 2.6, 13], "900 K": [0.025, 0.25, 2.4, 12]}}, "fermi_level_above_the_conduction_band_bottom_eV": {"300 K": [-0.06, 0.0, 0.11, 0.48], "600 K": [-0.19, -0.06, 0.1, 0.47], "900 K": [-0.33, -0.15, 0.06, 0.45]}, "conductivity_mass_in_electron_masses": {"300 K": [0.55, 0.55, 0.56, 0.72], "600 K": [0.56, 0.56, 0.57, 0.72], "900 K": [0.58, 0.58, 0.59, 0.73]}, "seebeck_mass_in_electron_masses": {"300 K": [0.64, 0.64, 0.67, 0.87], "600 K": [0.66, 0.66, 0.67, 0.83], "900 K": [0.67, 0.67, 0.68, 0.8]}, "highest_power_factor_over_relaxation_time_1e10_W_per_m_K2_s": {"300 K": 4.0, "600 K": 12, "900 K": 21}, "doping_at_that_power_factor_per_cm3": {"300 K": 5e+19, "600 K": 1e+20, "900 K": 3e+20}, "seebeck_coefficient_at_that_power_factor_microvolt_per_K": {"300 K": -126, "600 K": -131, "900 K": -134}, "gap_of_these_bands_eV": 2.88}, "ground_state": {"method": "r²SCAN+rVV10", "program": "dft", "energy_above_hull_meV_per_atom": 0, "magnetic_order": "none"}, "notes_on_the_results": {"notes": ["The bands are r²SCAN's, corrected by a fit to HSE06's own levels at 34 k-points. Near the edges the fit misses a point that is left out of it by about 2 meV, on average.", "The bands have a gap of 2.88 eV, against a gap of 2.31 eV in r²SCAN with spin–orbit coupling.", "The sums count the calculated bands' states within 1.2 eV of the band edges, with BoltzTraP2's limit on the Fermi function's argument (fd._FD_XMAX) set to 60. For the second set, our script finds the mean squared velocity at each energy in bins of 0.005 meV, on up to eight randomly shifted k-meshes.", "BoltzTraP2 interpolated the bands from 238 k-points that symmetry leaves distinct, and misses further points near the edges by about 2 meV. The crystal's lattice planes lie up to 12.6 Å apart, so each k-point near a band edge was put on a line of 12 across the zone, at right angles to those planes. As a check, the sums were repeated with lines of half as many, and with a Fourier series that is smoother from one line to the next, each time with other random shifts. That changes the given tables of Seebeck coefficients and conductivities by 4% or less, with a coefficient's size taken as at least 86 μV/K and at most 500."]}, "run_times": {"this_property": ["r²SCAN single point (24 atoms, 20 k-points): 18 s on 4 vCPUs (AMD EPYC).", "r²SCAN single point (24 atoms, 81 k-points): 11 s on 16 vCPUs (AMD EPYC).", "r²SCAN single point with band energies (24 atoms, 20 k-points, bands at 54 k-points): 19 s on 16 vCPUs (AMD EPYC).", "r²SCAN single point with band energies (24 atoms, 20 k-points, bands at 4 k-points): 19 s on 4 vCPUs (AMD EPYC).", "r²SCAN+SOC single point with band energies, 5 runs (24 atoms, 20 k-points): from 22 s (bands at 4 k-points) to 89 s (bands at 59 k-points) on 16 vCPUs (AMD EPYC), summing to 4.1 min.", "Gaussian-process model of a hybrid's correction to the bands, 3 runs: 1 to 2 s each on 4 vCPUs (AMD EPYC), summing to 4 s.", "HSE06+SOC single point with band energies, 3 runs (24 atoms, 6 k-points, light settings): from 1.8 min (bands at 9 k-points) to 2.2 min (bands at 12 k-points) on 32 vCPUs (AMD EPYC), summing to 6.1 min.", "r²SCAN+SOC single point with band energies, 2 runs (24 atoms, 20 k-points): 77 s (bands at 55 k-points) and 2.4 min (bands at 54 k-points) on 16 vCPUs (Intel Xeon).", "BoltzTraP2, band interpolation and Boltzmann transport, 3 runs (24 atoms, 26 bands): from 14 s to 22 s (both of those: 238 irreducible k-points) on 4 vCPUs (AMD EPYC), summing to 51 s.", "Together these used 5.6 vCPU-hours."]}}